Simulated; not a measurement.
{"film": "amorphous Ga₂O₃", "defect": "one added H", "method": "Plane-wave PAW DFT in VASP 6.6.1, with the potentials In_d, Ga_d_GW, Zn, O and H, at 450 eV, in a periodic amorphous cell of about 72 metal atoms, made self-consistent at the one k-point (¼, ¼, ¼). Each run begins with a rough one in PBEsol, which in a charged cell gives a BRMIX warning, as it starts from neutral atoms. Every run is a single point at a structure that r²SCAN relaxed in our DFT code, in a cell that a learned potential had quenched. A defect's structure is a minimum from a search about one site. It needn't be the lowest there, nor its charge the stable one. The cell has one defect for about 100 O, and a uniform background cancels any charge. Its O are matched to the perfect film's by the least movement, which also names any vacant site, and a distance from the defect is from the nearest of that site and its H. r²SCAN and LAK are meta-GGAs, and HSE06 is a screened hybrid. A shift is a core electron's binding energy, as XPS sees it, less its element's mean in the perfect cell. An initial-state shift has no hole, and is that of the depth of r²SCAN's 1s level, for the metals too. A shift with the hole comes from the cost in total energy of taking an electron from one atom's O 1s, In 3d, Ga 2p or Zn 2p shell and out of the cell, while the valence electrons relax, without spin, and the atoms and the other core electrons are held. That cost less the 1s level's depth is set against its mean over eight O, or two atoms of that metal, drawn at random from the perfect cell, and the difference is added to the initial-state shift. A defect's cell is aligned with the perfect one on the levels of the half of the atoms that lie furthest from the defect. The atoms described are any hydroxyl's O, the nearest metal to any H on metal and, where electrons are trapped, the nearby metal or pair of metals whose spheres gain most s electrons in r²SCAN. Beside an H, those must also match the metals that hold the electrons in our DFT code. If that leaves no O or no metal, the most changed one is added, which is that within 4 Å whose 1s level the defect moves most, up or down. In, Ga and Zn count as bonded to O within 2.65, 2.35 and 2.5 Å, and to H within 2.45, 2.2 and 2.25, and H to O within 1.3.", "film's_making": "The film is modelled by 8 cubic, periodic and stoichiometric cells of 180 atoms, with no surface and no hydrogen of their own. A learned potential cooled each from a melt, at 10 K/ps from 1,900 to 700 K, at no pressure. r²SCAN relaxed the cells to zero pressure, though a cube keeps a shear stress of about 1 GPa, and aged them: it put a vacancy (neutral, and +2) or a proton at each O, or a hydride beside each metal atom, relaxed, undid that and relaxed again, and kept any form that was over 0.04 eV lower with no O–O or metal–metal bond. A wider search can still find lower ones. A sputtered or ALD film isn't made so, and its structure may differ.", "known_errors": "An initial-state shift can have the wrong sign beside a defect: in our first 450 or so defects, r²SCAN's hole added 0.4 to 1.0 eV at a hydroxyl, and took 0.3 to 1.0 eV from a metal with trapped electrons, 0.2 ± 0.1 from a hydride's metal and 0.1 ± 0.2 from an O beside a vacancy. Beside a charged defect that was alone, with no free carriers, the shifts would be roughly 0.2 eV higher for each positive charge and lower for each negative one, which can be 100% of them, and that isn't added. The few drawn atoms leave the zero of the shifts with a hole unsure by about 0.04 eV, or 8% of a shift of 0.5 eV. In five defects' cells, a cutoff of 600 eV or four k-points moved r²SCAN's shifts by at most 0.01 eV, or 2% of their mean size. Between gases, such shifts were within about 5% of those of PySCF with all electrons, though each metal had only two or three gases. No larger cell was tried, and no second code has repeated a film.", "lab_check": "Against hydroxyls' measured O 1s shifts in eight crystalline hydroxides and oxyhydroxides, r²SCAN's were 14% (0.16 eV) off on average, mostly too small, which passes our bar of 25%. LAK's and HSE06's were 12% off. In amorphous InGaZnO₄, ZnGa₂O₄ and ZnAl₂O₄, seven separations of O 1s from a metal's line, less the same in that metal's own oxide, were 92% (0.23 eV) off in r²SCAN, which misses that bar, though the sources themselves scatter by 0.1 to 0.3 eV. The shifts of metal–metal bonds in GaSe and InSe had the right sign and were 33% too small, but are too few for a test. No shift at a vacancy or a hydride was checked.", "series": "XPS shifts: added H atoms in amorphous Ga₂O₃", "cell": {"name": "cell 4, site 179", "atoms_with_no_defect": "Ga72 O108", "side_Å": 12.82, "film's_density_g/cm³": 5.26}, "charge": "+1", "hydrogen_is": "a hydroxyl", "atoms_within_4_Å_of_the_defect_or_described_below,_by_their_numbers_in_this_cell,_xyz_in_Å": "H 180: 0.00 0.00 0.00; O 119: 0.94 0.34 0.09; O 89: -1.55 -0.05 0.27; Ga 21: 1.20 0.37 1.95; Ga 22: 2.05 -0.36 -1.20; Ga 70: -1.50 1.75 0.80; O 92: -0.73 0.46 -2.30; O 145: -0.19 1.73 2.10; Ga 6: -2.29 -0.55 -1.46; O 96: -0.74 2.73 -0.58; O 174: 2.14 -1.51 1.42; O 167: 1.26 -1.69 -2.14; Ga 64: 0.14 2.11 -2.16; O 137: 2.01 1.29 -2.15; O 179: 0.13 -3.23 0.01; Ga 30: -2.79 -0.92 1.41; O 77: 0.26 -0.33 3.40; Ga 48: -0.12 -0.95 -3.39; O 166: -1.67 -1.89 -2.60; O 123: -3.25 -1.80 -0.28; O 98: 2.11 3.13 0.65; Ga 8: 1.59 -3.29 1.26; O 112: -2.70 0.49 2.75; O 165: 3.74 -0.96 -0.73; Ga 19: 0.47 3.93 0.17; Ga 47: 1.11 -3.48 -1.62", "atoms": [{"line": "O 1s of atom 119", "is": "a hydroxyl's O", "neighbours_(and_how_many_O_each_metal_has)": "Ga at 1.84 Å (4 O), Ga at 1.87 Å (5 O); H at 1.006 Å", "from_the_defect_Å": 1.01, "in_the_perfect_film": "Ga at 1.77 Å (4 O), Ga at 1.80 Å (5 O)", "moved_from_there_Å": 0.6, "initial-state_shift_in_r²SCAN_eV": 0.8, "of_which_the_change_from_the_perfect_film_eV": 1.78, "shift_with_the_hole_eV": {"r²SCAN": 1.41, "LAK": 1.51, "HSE06": 1.43}}, {"line": "Ga 2p of atom 22", "is": "the most changed metal within 4 Å", "neighbours": "O at 1.81, 1.84, 1.85 and 1.91 Å; nearest metal Ga at 3.12 Å", "from_the_defect_Å": 2.4, "in_the_perfect_film": "O at 1.77, 1.82, 1.89 and 2.00 Å; nearest metal Ga at 3.03 Å", "moved_from_there_Å": 0.12, "initial-state_shift_in_r²SCAN_eV": 0.5, "of_which_the_change_from_the_perfect_film_eV": 0.59, "shift_with_the_hole_eV": {"r²SCAN": 0.55, "LAK": 0.53, "HSE06": 0.57}}], "other_atoms_within_4_Å": {"columns": "the atom (and its neighbours), its distance from the defect in Å, its initial-state shift in r²SCAN, and the change in that from the perfect film, in eV", "rows": ["O 89 (Ga3) 1.57 0.20 0.40", "Ga 21 (5 O) 2.31 0.10 0.45", "Ga 70 (4 O) 2.44 -0.21 0.27", "O 92 (Ga3) 2.46 -0.46 0.12", "O 145 (Ga3) 2.73 -0.47 0.12", "Ga 6 (5 O) 2.77 -0.12 0.16", "O 96 (Ga3) 2.88 0.01 0.12", "O 174 (Ga3) 2.97 -0.05 0.04", "O 167 (Ga3) 3.00 0.17 0.14", "Ga 64 (5 O) 3.02 0.02 0.17", "O 137 (Ga4) 3.22 0.75 0.40", "O 179 (Ga3) 3.24 0.38 0.13", "Ga 30 (5 O) 3.26 0.25 0.17", "O 77 (Ga3) 3.43 -0.04 0.07", "Ga 48 (6 O) 3.52 -0.46 0.05", "O 166 (Ga3) 3.63 -0.27 0.09", "O 123 (Ga3) 3.73 -0.40 0.12", "O 98 (Ga3) 3.83 0.23 0.29", "Ga 8 (5 O) 3.86 0.28 0.08", "O 112 (Ga3) 3.89 -0.05 0.11", "O 165 (Ga3) 3.93 0.80 0.36", "Ga 19 (5 O) 3.96 -0.02 0.08", "Ga 47 (4 O) 3.99 0.32 0.06"]}, "initial-state_shifts_in_r²SCAN_of_the_cell's_107_O_other_than_a_hydroxyl's": {"mean_change_from_the_perfect_film_of_the_14_within_4_Å_eV": 0.18, "greatest_eV": {"here": 0.9, "at_the_same_sites_in_the_perfect_film": 0.87}, "number_over_+0.8_eV": {"here": 3, "at_the_same_sites_in_the_perfect_film": 2}}, "rough_addition_to_the_shifts_beside_the_defect_if_it_were_alone,_with_no_background_or_free_carriers,_as_a_point_charge_in_the_film's_calculated_static_permittivity_eV": 0.23, "mean_seconds_for_one_hole_on_16_vCPUs,_with_the_last_two_starting_from_r²SCAN's_orbitals": {"the start in PBEsol": 337, "r²SCAN": 452, "LAK": 422, "HSE06": 3330}, "run_times": ["r²SCAN ground state, with core levels and field gradients, in VASP, 2 runs (180 to 181 atoms): 446 to 483 s each on 16 vCPUs (Intel Xeon).", "single points with a core hole in r²SCAN, then LAK, then HSE06, in VASP, 2 runs (181 atoms): 4,288 to 4,801 s each on 16 vCPUs (AMD EPYC).", "LAK ground state, with core levels and field gradients, in VASP (181 atoms): 1,206 s on 16 vCPUs (Intel Xeon).", "HSE06 ground state, with core levels and field gradients, in VASP (181 atoms): 3,410 s on 16 vCPUs (AMD EPYC)."]}